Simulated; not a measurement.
{"formula": "Nd2B6O10(OH)4·H2O", "space_group": "C2/c", "property": "refractive index and optical absorption", "method": {"name": "r²SCAN+rVV10 by independent particles, moved to HSE06's gap, without excitons, local fields, phonons or spin–orbit coupling", "program": "our DFT code"}, "notes": ["Local fields would lower the index and the absorption most for light polarised perpendicular to its layers. In our tests on four layered semiconductors, that index less the one within the layers was 0.2 to 0.6 too high, so a large birefringence may be half the real one, and a small one many times too small or of the wrong sign. The 4f electrons of Nd are held in the core, so every transition from or to them is missing, and the real crystal can absorb light below these onsets.", "The onsets share the error of HSE06's gap. In our tests on 19 crystals other than halides to which it gave over 6 eV, HSE06 missed the measured gap, mostly an edge of absorption, by 0.65 eV on average, and was usually too narrow.", "Coordinates of k are in the reciprocal axes of the conventional cell.", "The remaining notes are on the crystal's structure and ground state.", "Nd is calculated as trivalent, with its 4f electrons held in the core, so their moment and levels are left out. Its PAW file is pslibrary's, regenerated with an added f projector that was set by agreement with VASP.", "The gap in r²SCAN+rVV10 is usually too narrow, but the 4f levels that are left out, above all Pr's and Tb's, can really lie inside a wide gap, and make the real one narrower still."], "values": {"refractive_index_at_long_wavelengths": 1.66, "electronic_permittivity": 2.74, "refractive_index_at_589_nm": 1.67, "refractive_index_at_589_nm_by_polarisation": {"along b": 1.66, "at 39° from c": 1.66, "at 20° from a": 1.68}, "birefringence_at_long_wavelengths": 0.026, "birefringence_at_589_nm": 0.027, "abbe_number": 75, "onset_of_direct_absorption_at_1_per_μm_eV": 7.48, "onset_above_band_gap_eV": 0.16, "onset_of_direct_absorption_at_10_per_μm_eV": 8.09, "direct_absorption_at_589_nm_per_μm": 0, "efficiency_of_an_ideal_solar_cell_0.5_μm_thick_by_direct_absorption_percent": 0.0}, "structure": {"cell": {"a": 21.616, "b": 4.358, "c": 12.106, "beta": 108.42}, "sites": [["Nd", "8f", 0.2022, 0.0609, 0.3327], ["H", "8f", 0.0145, 0.3388, 0.9305], ["H", "8f", 0.0059, 0.0823, 0.1908], ["H", "8f", 0.0742, 0.3881, 0.3016], ["B", "8f", 0.0779, 0.2469, 0.5816], ["B", "8f", 0.1372, 0.4791, 0.9618], ["B", "8f", 0.1817, 0.0286, 0.5753], ["O", "4e", 0, 0.2246, 0.25], ["O", "8f", 0.0228, 0.2067, 0.6115], ["O", "8f", 0.0804, 0.4611, 0.5007], ["O", "8f", 0.1208, 0.4447, 0.3361], ["O", "8f", 0.131, 0.0647, 0.6355], ["O", "8f", 0.1574, 0.1628, 0.9727], ["O", "8f", 0.193, 0.3318, 0.5287], ["O", "8f", 0.2418, 0.0657, 0.1619]], "relaxed_in": "r²SCAN+rVV10", "starting_structure": "a measured one from the Crystallography Open Database"}, "ground_state": {"method": "r²SCAN+rVV10", "program": "our DFT code", "energy_above_hull_meV_per_atom": 0, "magnetic_order_without_4f_moments": "none"}, "notes_on_the_results": {"notes": ["Every transition is moved up by 1.26 eV, which makes the least direct gap 7.39 eV, as in HSE06. The band gap in HSE06 is 7.32 eV, and without phonons nothing is absorbed between the two.", "The transition across r²SCAN+rVV10's least direct gap, at a point near k = (0, 0.13, 0), is forbidden or nearly so: its Kane energy 2|p|²/m is under 0.01 eV. The first transition at that point whose mean Kane energy is 1 eV or more lies 0.92 eV higher.", "Some polarisation reaches 1 per μm at 7.48 eV, and at 7.77 eV all of them do, a spread of 0.29 eV. The first polarisation lies along b and the last nearly perpendicular to the bc plane, 90° apart.", "Up to 14 eV, the mean ε₂, smoothed, has a peak of 3.3 at 10.8 eV."], "on_the_method": {"known_error": "We have no test with 4f electrons held in the core, and in our tests on 54 other crystals with direct gaps over 1.2 eV, it missed the refractive index measured below the gap by 3% on average."}}, "run_times": {"this_property": ["Our DFT code, HSE06 single point with band energies (58 atoms, 15 k-points, bands at 7 k-points): 7.9 min on 16 vCPUs (AMD EPYC).", "Our DFT code, r²SCAN+rVV10 single point with independent-particle optics, 2 runs (58 atoms, 40 k-points): 34 s (1 k-point for the optics, 119 empty bands) and 8.6 min (163 empty bands) on 16 vCPUs (AMD EPYC).", "Together these used 4.5 vCPU-hours."]}}